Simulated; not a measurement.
{"formula": "La3ZnSn2", "space_group": "Pnma", "property": "orbital make-up of the electronic states", "method": {"name": "r²SCAN, with Löwdin's projections of the states", "program": "our DFT code", "known_error": "In our tests on 61 crystals, our DFT code and VASP agreed within 0.05 eV on a centre and 1 point on a share nine times in ten, but another choice of orbitals often changes a share by 10 to 60% of itself, and typically moves a centre by 0.1 eV, or by 0.3 for an early metal's d and 0.7 for a metal's p."}, "notes": ["Our DFT code projects the states on free atoms' orbitals, made orthogonal by Löwdin's method, and our own script averages over energy, so counts and shares are approximate.", "A shell's centre is the mean energy of the middle 80% of its filled states, over all its element's atoms, and its marks are the means around their 10% and 90% points. Its count includes its share of the bonds, so a formally empty shell has one too.", "In our tests against measurement (in arXiv:1505.05245 and arXiv:2007.11150), r²SCAN put the d states of Zn and Cd 1.6 to 3.2 eV too high.", "Energies are from the Fermi level, and states are counted down to −12 eV, or −17 for La 5d, Zn 3d, Sn 5s and Sn 5p. A shell may have gaps between its marks, so its centre is a mean and needn't be a level. Weight in a distant band can pull a mark far out, and the centre too.", "Densities of states are of both spins, and are converged to about 5%, except beside narrow peaks and in dips. Those at the Fermi level are averaged over about 0.1 eV, so beside a steep edge they take in its tail.", "The rest of the states lies in shells that aren't named, such as most elements' outer s, or in no orbital, as between the atoms. Most metals' empty p shells aren't projected on, so their neighbours' counts and shares take in part of that weight.", "The d shell of La is wide enough to take in part of the neighbours' states, so its weight in the filled states and at the Fermi level can be too high.", "The f shell of La is empty in the free atom, so its count is mixed in from other states, and its weight in the filled states and at the Fermi level depends much on the projection.", "These states are calculated without spin–orbit coupling, which would split Sn 5p.", "The remaining notes are on the crystal's structure and ground state.", "r²SCAN can give a metal moments that are too large, or that the real one lacks, and can choose the wrong order."], "caution": "The crystal's structure or ground state is in some doubt; see the notes after the results.", "structure": {"cell": {"a": 12.839, "b": 4.617, "c": 12.556}, "sites": [["La", "4c", 0.0533, 0.25, 0.1203], ["La", "4c", 0.2035, 0.25, 0.8013], ["La", "4c", 0.3752, 0.25, 0.0659], ["Zn", "4c", 0.146, 0.25, 0.3487], ["Sn", "4c", 0.3035, 0.25, 0.5013], ["Sn", "4c", 0.4729, 0.25, 0.8207]], "relaxed_in": "r²SCAN", "starting_structure": "a calculated one from the Alexandria database"}, "values": {"filled_shells": {"La 5d": {"electrons_per_atom": 2.2, "centre_eV": -1.5, "lower_mark_eV": -5.5, "upper_mark_eV": -0.2}, "La 4f": {"electrons_per_atom": 0.1, "centre_eV": -1.14, "lower_mark_eV": -3.9, "upper_mark_eV": -0.2}, "Zn 3d": {"electrons_per_atom": 9.9, "centre_eV": -7.34, "lower_mark_eV": -7.7, "upper_mark_eV": -7.0}, "Sn 5s": {"electrons_per_atom": 1.4, "centre_eV": -7.17, "lower_mark_eV": -8.0, "upper_mark_eV": -5.0}, "Sn 5p": {"electrons_per_atom": 3.2, "centre_eV": -1.69, "lower_mark_eV": -3.5, "upper_mark_eV": -0.7}}, "states_at_the_fermi_level_per_eV_per_atom": 0.38, "mean_states_per_eV_per_atom_in_ranges_from_the_fermi_level": {"−1.5 to 0 eV": 0.86, "−0.3 to 0 eV": 0.68, "0 to 0.3 eV": 0.36, "0 to 1.5 eV": 0.82}, "shares_at_the_fermi_level_percent": {"La 5d": 73, "Sn 5p": 9, "La 4f": 6, "Sn 5s": 1, "the rest": 11}, "states_at_the_fermi_level_per_eV_per_atom_of_its_element": {"La 5d": 0.56, "La 4f": 0.047, "Zn 3d": 0.006, "Sn 5s": 0.007, "Sn 5p": 0.11}}, "ground_state": {"method": "r²SCAN", "program": "our DFT code", "energy_above_hull_meV_per_atom": 34, "magnetic_order": "ferromagnetic", "kind_of_order_is_decided_in_this_method": false}, "notes_on_the_results": {"notes": ["Within 1.5 eV of the Fermi level the density of states, per eV and atom and averaged over about 0.1 eV, is highest (1.67) at the upper end of that range. Within 1.5 eV of the Fermi level it is lowest (0.33) at +0.10 eV.", "The remaining notes are on the crystal's structure and ground state.", "The magnetic order is undecided, since the lowest states are too close to rank with confidence."]}, "run_times": {"this_property": ["Our DFT code, r²SCAN single point with density of states (24 atoms, 72 k-points, 420-point k-mesh for the density of states, spin-polarised): 16 min on 16 vCPUs (Intel Xeon)."]}}